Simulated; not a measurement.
{"defect": "a dangling bond on Si, backed by three O", "passivant": "NH₂", "place": "4.3 Å into the amorphous SiO₂ from interface 2, Si(110) under SiO₂", "stack": "SiO₂ on Si(110)", "series": ["one dangling bond's passivants (at H127, a dangling bond on Si, backed by three O) in a stack of SiO₂ on Si(110), by the passivant", "NH₂ on the dangling bonds in a stack of SiO₂ on Si(110)", "NH₂, at the dangling bond that H127 leaves in a stack of SiO₂ on Si(110), and in stacks of the same bonding, by the channel's share of Ge"], "model": "The clean cell has 231 atoms and is 10.9 × 11.5 Å in the plane. It repeats 19 Å of Si and 12 Å of amorphous SiO₂, with no vacuum. In the plane the Si has r²SCAN's lattice constant (a = 5.444 Å). The film is one small, fully bonded network of about 2.3 g/cm³, which stands in for the glass. The channel's atoms with one, two and three bonds to O number 10, 1 and 0 at interface 1, and 10, 0 and 0 at interface 2. The cell is one of 48 networks that were annealed by switching bonds under a model of springs, with six H atoms on chosen sorts of site. The learned potential PET-MAD relaxed the lowest, and r²SCAN chose among eight for a low energy, a clean gap, a small field in the channel and a usual density. The cell was aged until 47 anneals and pushes with PET-MAD proposed nothing that r²SCAN put 0.01 eV lower. r²SCAN then relaxed its atoms and its period. A real interface has many local structures, and this is only one.", "method": "Plane-wave PAW DFT in our DFT code, with waves that fade out about a cutoff of 510 eV and end at 561, the one k-point (¼, ¼, ¼) and 0.01 eV of Gaussian smearing. The meta-GGA r²SCAN and the screened hybrid HSE06 each relaxed all the atoms, at a fixed lattice. The learned potential PET-MAD, which knows no charge, relaxed 22 starts of the bare defect and 62 with the passivant, and proposed their forms. Rough neutral single points, and then the relaxed states' orbitals, suggested which charges could be stable with the Fermi level between about -1.6 and 2.7 eV on HSE06's scale below. No charge past ±4 was tried, nor past ±2 in a cell that differs from the clean one only by an O atom or an added H. r²SCAN relaxed the likeliest forms, and any that were built by rule, with the charge +1, 0 or −1 when bare and +1 or 0 with the passivant. In each charge that the passivated one held, it also relaxed any new form among the lowest two that another learned potential found from those forms and 32 or more distortions. For the passivated defect that search had two rounds, whose starts and forms are counted together, repeats included. The second had more and other distortions, and handed up to twice as many forms to r²SCAN. HSE06 relaxed the lowest of them, and further starts. Each charge's lowest state was then solved again with a free spin and a search for lower electronic states. A charge counts only if it stays at the defect, and its periodic images are removed by this study's own solution of Komsa and Pasquarello's model for layered dielectrics. The single points are only of the charges that HSE06 holds. So small a cell can't show a shallow level. A layer's band edges are calculated apart, in the same functional on a k-mesh, and lined up by the potential at its inner atoms. They are the bulk material's, and lack a thin layer's confinement, though a monolayer's are those of the lone sheet. A crystal's have r²SCAN's shift from spin–orbit coupling, which nothing else has, and a glass's lie in the tails of its bands. No energy has vibrations or temperature.", "known_errors": "Against 10 measured activation energies of H₂'s reaction with dangling bonds and of the H's loss, with zero-point terms, HSE06 was 0.35 eV off on average (16% of their size). That missed our marks, but beat predicting no change between like cases. The others' mean misses were: HISS 0.36 eV (17%), r²SCAN 0.39 eV (18%). At the Si and Ge of a channel, its barriers counted from H₂ in the gas were on average 0.33 eV too low (21%), and its energies to free an H atom 0.48 eV too high (18%). Some of the measured barriers count from H₂ dissolved in the oxide, which could move that first error by 0.1 eV (6%) either way. Those are all in Si, SiGe, SiC or SiO₂, and no other material's, passivant's or step's energy was checked. r²SCAN's anharmonic X–H stretches were on average 2.6% from 12 measured ones, some of them on free surfaces. That failed our check, as it did no better between like cases than predicting no change. Against 10 measured levels of dangling bonds at Si and SiC under SiO₂, HSE06 was 0.58 eV off on average (28% of the gap). That failed our check, as it did no better between like cases than predicting no change. On Si its +1/0 levels were on average 0.31 eV too low (28%), and its 0/−1 levels 0.13 eV too high (12%). On SiC those of a C adatom over a second-layer C, which may not be the measured centre, were 2.01 eV too high (62%). Against 46 measured levels of main-group defects in bulk crystals, placed in the middle of such stacks' channels, HSE06 gave a value for 43, and was 0.13 eV off on average (7% of the gap). That missed our marks, but beat predicting no change between like cases. Against 24 measured levels of transition metals placed likewise, HSE06 was 0.18 eV off on average (13% of the gap). That passed our check. Against 9 measured levels in insulators, which are less surely assigned, HSE06 gave a value for 7, and was 0.54 eV off on average (8% of the insulator's calculated gap), mostly too low. That missed our marks, but beat predicting no change between like cases. Against 36 measured valence offsets at insulators, HSE06 was 0.73 eV off on average (36% of their size), mostly too low. That missed our marks, but beat predicting no change between like cases. HSE06's isotropic hyperfine couplings were a median of 22% from 9 measured ones. That missed our marks, but beat predicting no change between like cases. This stack's HSE06 barrier for holes from Si into amorphous SiO₂, as a mean over its interfaces, is 0.91 eV (20%) under the median of 4 laboratories' measurements. This stack's HSE06 barrier for electrons from the valence edge of Si into amorphous SiO₂, as a mean over its interfaces, is 0.33 eV (8%) under the median of 2 laboratories' measurements. A 4×4 k-mesh moved r²SCAN's formation energies of seven defects by up to 0.03 eV (about 1%) in a stack on Si that is 12 Å wide, and a Si vacancy's by 0.18 eV (about 5%) in one of 11 Å. The search for forms had one round unless the method says two, and it can miss a lower one, above all in a glass. After one round, a harder search put some charge over 0.1 eV lower in r²SCAN in 18 of 70 random defects, by 0.55 eV on average (19% of those formation energies) and up to 1.3. After two, a third round did so in 8 of 50 others, by 0.47 eV on average (23% of those formation energies) and up to 1.0. A state with fewer than two unpaired electrons had our DFT code's light search for lower electronic states, and its standard one lowered none of 180 such states. In 139 defects, VASP's r²SCAN levels on the same structures differed by 0.02 eV on average (0.8% of the first layer's HSE06 gap). In 73 cases drawn at random, a wider search from another seed found a passivated form over 0.1 eV lower in r²SCAN for 21, by up to 3.44 eV (74% of its binding energy). In 69 cases, VASP's r²SCAN binding energy on the same structures differed by 0.03 eV on average (0.5%).", "notes": ["The stack was built round an H atom at this site, so a larger passivant may have less room than one that was there as the insulator grew.", "In each charge the search preferred forms in which the passivant stays as a cap on that atom. One with other bonds can be lower.", "Bare: The defect may have further levels in its own layer's wider gap, since a charge whose orbital lies in the bands of Si can't be kept on it here.", "Bare: At a level outside the gap of Si, one of the two charges would in time give its carrier to those bands. It stays at the defect here, since this thin cell's gap is wider or its own atoms hold it.", "With the passivant: Other charges were tried only in r²SCAN, which gave none that HSE06 took up. This cell can't show a shallow level.", "With the passivant: The defect may have further levels in its own layer's wider gap, since a charge whose orbital lies in the bands of Si can't be kept on it here.", "Bare: In a separate study of the same states, a cell of twice the area moved HSE06's level +1/0 by -0.12 eV (10% of the gap). So the levels aren't converged to better than that."], "conventions": "Edges, levels and orbitals count from each functional's own valence edge of Si, where that layer comes nearest to the bare defect. A built-in field makes that edge vary with depth, which moves any energy that changes the charge. A binding energy is what it takes to remove the passivant, and a reaction energy is negative where passivation gives energy off. An energy at an edge or at mid-gap has the Fermi level there in Si, and each defect in its lowest held charge. Atoms keep their numbers in the clean stack, added ones follow those, and z runs across the layers. Each near atom is at its periodic image nearest the defect, so a bond may cross the cell's edge. An IAO charge is an atom's charge in our DFT code's intrinsic atomic orbitals.", "band_edges_eV": {"HSE06": {"Si": {"valence": 0.0, "conduction": 1.13}, "amorphous SiO₂": {"valence": -3.59, "conduction": 3.88}}, "HISS": {"Si": {"valence": 0.0, "conduction": 1.41}, "amorphous SiO₂": {"valence": -4.09, "conduction": 4.46}}, "TASK": {"Si": {"valence": 0.0, "conduction": 1.0}, "amorphous SiO₂": {"valence": -3.37, "conduction": 5.13}}, "r²SCAN": {"Si": {"valence": 0.0, "conduction": 0.76}, "amorphous SiO₂": {"valence": -3.01, "conduction": 3.35}}, "G₀W₀ from HSE06, in the bulk crystal, on HSE06's scale, with no like correction to the defect's levels": {"known_error": "G₀W₀'s edges aren't shown to be better than the hybrids'. It has no vertex terms or vibrations, its gap of Si is 1.41 eV, or 26% over the 1.12 measured at room temperature, and a start from r²SCAN made seven crystals' gaps 6 to 15% narrower.", "Si": {"valence": -0.55, "conduction": 0.86}}}, "binding_energy_eV": {"against a free NH₂ radical": {"with both in charge 0": {"HSE06": 4.92, "HISS": 5.09, "r²SCAN": 4.95}, "at the valence edge": {"HSE06": 4.08, "HISS": 4.0, "r²SCAN": 4.41}, "at mid-gap": {"HSE06": 4.64, "HISS": 4.71, "r²SCAN": 4.79}, "at the conduction edge": {"HSE06": 4.92, "HISS": 5.09, "r²SCAN": 4.95}}}, "reaction_energy_at_mid-gap_eV": {"exchanging atoms with N₂ molecules and H₂ molecules": {"HSE06": -3.16, "HISS": -3.35, "r²SCAN": -3.3}, "from NH₃, giving off 1/2 H₂": {"HSE06": -2.05, "HISS": -2.13, "r²SCAN": -2.31}}, "effect on the gap of Si": {"bare, it has a deep level in the gap; with the passivant, it is neutral across the gap": ["HSE06", "HISS", "r²SCAN"]}, "lowest_held_charges_as_the_Fermi_level_rises_through_that_gap": {"bare": {"HSE06": ["+1", "0"], "HISS": ["+1", "0"], "TASK": ["0"], "r²SCAN": ["+1", "0"]}, "passivated": {"HSE06": ["0"], "HISS": ["0"], "r²SCAN": ["0"]}}, "charge_transition_levels_eV": {"bare": {"0/−1": {"HSE06": 2.01, "HISS": 2.4, "TASK": 2.06}}, "passivated": "No deep level was found."}, "agreement_of_the_functionals": {"spread_of_the_binding_energy_at_mid-gap": "0.15 eV, or 3% of HSE06's binding energy", "all_give_the_reaction_with_the_elements_one_sign": true, "all_give_one_effect_on_the_gap": true}, "bare_at_mid-gap_in_HSE06": [{"charge": "+1", "net_spin_moment_mu_B": 0, "atoms": [{"atom": "Si126", "bonds_angstrom": {"O208": 1.567, "O204": 1.585, "O172": 1.592, "O168": 1.815}, "bond_angles_degrees": [102.0, 105.3, 109.4, 112.0, 113.8, 114.4], "iao_charge": 1.84, "iao_charge_in_the_clean_stack": 1.58}], "new_bonds_angstrom": {"Si126–O168": 1.81}, "largest_move_of_a_host_atom_angstrom": {"within 5 Å": 1.83, "beyond": 0.72}, "included_correction_for_periodic_images_eV": 0.11}], "passivated_in_HSE06": [{"charge": "0", "net_spin_moment_mu_B": 0, "atoms": [{"atom": "N232", "bonds_angstrom": {"H234": 1.003, "H233": 1.004, "Si126": 1.666}, "bond_angles_degrees": [113.4, 123.1, 123.5], "iao_charge": -1.0}, {"atom": "H233", "bonds_angstrom": {"N232": 1.004}, "iao_charge": 0.32}, {"atom": "H234", "bonds_angstrom": {"N232": 1.003}, "iao_charge": 0.32}, {"atom": "Si126", "bonds_angstrom": {"O208": 1.594, "O172": 1.611, "O204": 1.639, "N232": 1.666}, "bond_angles_degrees": [105.3, 107.2, 108.3, 109.9, 110.3, 115.5], "iao_charge": 1.77, "iao_charge_in_the_clean_stack": 1.58}], "new_bonds_angstrom": {"Si126–N232": 1.67, "N232–H233": 1.0, "N232–H234": 1.0}, "largest_move_of_a_host_atom_angstrom": {"within 5 Å": 0.24, "beyond": 0.07}, "localised_orbitals": [{"eV": -1.88, "spin": "both", "filling": 1.0, "share_on_the_near_atoms": 0.97, "largest_shares": {"N232": 0.64}}], "included_correction_for_periodic_images_eV": 0.0, "near_atoms_angstrom": {"N232": [-0.03, 0.13, -0.05], "H233": [0.51, 0.94, 0.19], "H234": [-0.83, 0.34, -0.61], "Si126": [0.35, -1.41, 0.48], "O208": [-0.99, -2.23, 0.75], "O172": [1.15, -1.33, 1.87], "O204": [1.21, -2.32, -0.57], "O164": [1.76, 2.1, 1.15], "O194": [0.6, -1.17, -2.82], "O206": [-1.08, 2.53, -1.53], "O218": [-0.43, 2.17, 2.61], "Si139": [0.84, -2.58, -2.11], "O196": [-2.61, 0.8, 2.3], "O162": [-3.14, 1.92, -0.05], "O180": [0.2, 1.26, -3.54], "Si145": [1.09, 2.66, 2.53], "Si143": [2.57, -1.45, 2.57], "Si147": [-2.32, -3.07, 0.79], "Si141": [-0.34, 2.66, -2.98], "Si158": [-2.53, 3.05, -1.01], "Si149": [3.08, 2.72, 0.44], "O201": [3.69, 1.8, -0.74], "O167": [-3.7, -0.5, -2.08]}}], "hydrogen's_vibrations_in_r²SCAN": {"charge": "0", "stretches_with_only_that_bond's_atoms_moving_per_cm": [{"bond": "N232–H234", "length_angstrom": 1.005, "with_H": {"harmonic": 3652, "anharmonic_fundamental": 3515}, "with_D": {"harmonic": 2668, "anharmonic_fundamental": 2594}}]}, "charges_tried_and_not_held_with_the_passivant": {"r²SCAN": {"+1": "a hole lay in the stack's own filled states, wholly or in part"}}, "run_times": ["r²SCAN relaxation in our DFT code, 8 runs (230 to 231 atoms): 48 to 317 s each on 16 vCPUs (AMD EPYC).", "search of the defect's forms with the learned potential PET-MAD, 3 runs (230 to 233 atoms): 220 to 577 s each on 16 vCPUs (AMD EPYC, Intel Xeon).", "r²SCAN single point with a search for lower states in our DFT code, 5 runs (230 to 231 atoms): 91 to 881 s each on 16 vCPUs (AMD EPYC).", "r²SCAN rough single points on the proposed forms in our DFT code, 7 runs (230 to 233 atoms): 16 to 204 s each on 16 vCPUs (AMD EPYC, Intel Xeon).", "HSE06 relaxation in our DFT code (231 atoms): 241 s on 16 vCPUs (AMD EPYC).", "HSE06 single point with a search for lower states in our DFT code, 2 runs (231 to 233 atoms): 29 to 36 s each on one H100.", "HSE06 relaxation in our DFT code, 2 runs (230 atoms): 18 to 32 s each on one H200.", "HSE06 relaxation in our DFT code, 2 runs (230 to 233 atoms): 16 to 23 s each on one H100.", "HSE06 single point with a search for lower states in our DFT code, 3 runs (230 atoms): 27 to 85 s each on one H200.", "HISS single point with a search for lower states in our DFT code, 3 runs (230 atoms): 47 to 67 s each on one H200.", "HISS single point with a search for lower states in our DFT code, 2 runs (231 to 233 atoms): 45 to 59 s each on one H100.", "TASK single point with a search for lower states in our DFT code, 4 runs (230 to 231 atoms): 84 to 429 s each on 16 vCPUs (AMD EPYC).", "r²SCAN relaxation in our DFT code, 6 runs (233 atoms): 11 to 17 s each on one H100.", "relaxations with a learned potential, and not DFT, 2 runs (233 atoms): 6 to 7 s each on one shared H100.", "r²SCAN single point with a search for lower states in our DFT code (233 atoms): 10 s on one H100.", "r²SCAN displacements of hydrogen in our DFT code (233 atoms): 324 s on 16 vCPUs (Intel Xeon)."]}